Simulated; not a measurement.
{"formula": "BaPt2P3", "space_group": "P2_1/c", "property": "vacancy", "of": {"defect": "P vacancy", "site": ["P", "4e", 0.0693, 0.1207, 0.5699], "charge": 0}, "method": {"name": "r²SCAN supercell, relaxed in a fixed cell", "program": "dft", "known_error": "In 25 pure metals the vacancy's energy was 0.3 eV from the measured one on average and up to 1.1 eV off, and five vacancies other than O's in compounds with a gap were 0.2 to 1.1 eV too low; no alloy or metallic compound was checked, and of magnetic compounds only two oxides, whose O vacancies were 0.3 and 0.9 eV too high."}, "notes": ["It is in a supercell of 72 atoms that repeats every 10.2 Å.", "In the compound the chemical potential of P is at most its element's, and wherever it is lower, the vacancy costs less by as much.", "This functional tends to spread electrons that may really be localised, with a distortion and a deep level, and no starting structure was made to localise a single one.", "Only the neutral defect was calculated, though in a crystal with a gap a charged one may cost less.", "An element's sites are numbered in the order in which the structure lists them.", "The values leave out spin–orbit coupling."], "caution": "The crystal's structure or ground state is in some doubt; see the notes after the results.", "structure": {"cell": {"a": 8.365, "b": 5.802, "c": 11.7, "beta": 106.78}, "sites": [["Ba", "4e", 0.2403, 0.0861, 0.3521], ["Pt", "2a", 0, 0, 0], ["Pt", "2b", 0.5, 0, 0], ["Pt", "4e", 0.3384, 0.5161, 0.1613], ["P", "4e", 0.0693, 0.1207, 0.5699], ["P", "4e", 0.2757, 0.6158, 0.5829], ["P", "4e", 0.4551, 0.1522, 0.1746]], "relaxed_in": "r²SCAN", "starting_structure": "a calculated one from the Materials Project"}, "values": {"formation_energy_with_its_atom_put_in_its_element_eV": 3.28, "the_same_with_no_atom_moved_eV": 3.48, "element_as": "black P (space group Cmce; measured enthalpies usually start from red P or else from white P, which lies higher)", "change_of_net_moment_muB": null}, "ground_state": {"method": "r²SCAN", "program": "dft", "energy_above_hull_meV_per_atom": 0, "magnetic_order": "none"}, "notes_on_the_results": {"notes": ["Of the sites that DFT relaxed, the cheapest is P1.", "Relaxing moves the nearest atoms: 1 P by 0.14 Å inwards; 2 Pt by 0.07 Å outwards on average.", "It has no moment in this cell, where both spins share an odd number of electrons equally, though a lone vacancy would have at least one unpaired. The crystal's gap in r²SCAN is 0.18 eV, and the vacancy leaves 1.0 electrons in the conduction band or near it. In so small a cell, the vacancy's energy can lie 0.5 eV from a lone one's.", "A learned potential (PET-OMat) gave DFT its first guesses, and found no other low minimum by pushing the atoms around this vacancy. Also relaxed: P3, 0.30 eV higher (its largest move is Ba's 0.16 Å and its highest filled level lies about 0.1 eV above the valence band); P2 from its first guess, 0.30 eV higher (its largest move is Pt's 0.40 Å and its highest filled level lies about 0.1 eV above the valence band); P2 from a pushed guess, 0.48 eV higher (its largest move is Pt's 1.19 Å and its shortest new contact is Pt–Pt at 2.87 Å).", "The remaining notes are on the crystal's structure and ground state.", "In r²SCAN, a gap as narrow as this crystal's is often half the real one, or less."]}, "run_times": {"this_property": ["The learned potential PET-OMat, relaxations of a supercell with a vacancy (71 atoms, 3 defect positions): 52 s on 16 vCPUs (AMD EPYC).", "r²SCAN relaxation in a fixed cell, 6 runs (8 k-points): from 59 s (72 atoms, 5 steps) to 2.5 min (71 atoms, 6 steps) on 16 vCPUs (Intel Xeon), summing to 9.3 min.", "r²SCAN single point, 15 runs: from 39 s (71 atoms, 8 k-points) to 4.6 min (71 atoms, 8 k-points, spin-polarised) on 16 vCPUs (Intel Xeon), summing to 37 min.", "r²SCAN single point (24 atoms, 24 k-points): 13 s on 4 vCPUs (AMD EPYC).", "Together these used 12 vCPU-hours.", "Its runs, timed or not, include those on the perfect crystal, but not any shared ones behind its element's energy."]}}